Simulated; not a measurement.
{"formula": "Mn2CrGeS6", "space_group": "R3", "property": "band gap", "method": {"name": "HSE06, without phonons or spin–orbit coupling", "program": "dft", "known_error": "In our tests HSE06 left no gap in two magnets that are measured to have one of about 1 eV or more."}, "notes": ["The calculation keeps the crystal's symmetry, so it could miss a gap that needs orbitals or charges to order, or atoms to pair.", "The remaining notes are on the crystal's structure and ground state.", "Without a U, r²SCAN can turn an insulating sulfide or selenide with moments into a metal, as r²SCAN did GaV₄S₈ in our tests, though most such metals had no gap in HSE06 either.", "r²SCAN can give a metal moments that are too large, or that the real one lacks, and can choose the wrong order."], "structure": {"cell": {"a": 6.144, "c": 16.541}, "sites": [["Mn", "3a", 0, 0, 0], ["Mn", "3a", 0, 0, 0.4958], ["Cr", "3a", 0, 0, 0.6891], ["Ge", "3a", 0, 0, 0.1954], ["S", "9b", -0.0015, 0.6861, 0.0916], ["S", "9b", 0.0147, 0.3083, 0.5933]], "relaxed_in": "r²SCAN", "starting_structure": "a calculated one from the Alexandria database"}, "values": {"band_gap_eV": 0.0}, "ground_state": {"method": "r²SCAN", "program": "dft", "energy_above_hull_meV_per_atom": 130, "band_gap_eV": 0.0, "magnetic_order": "ferromagnetic"}, "notes_on_the_results": {"notes": ["It isn't counted as a half-metal in HSE06: the minority spin has a gap of 1.02 eV, but the Fermi level lies at or beyond its upper edge."]}, "run_times": {"this_property": ["HSE06 single point with band energies, 2 runs (10 atoms, 98 k-points, bands at 9 k-points, spin-polarised): 2.0 to 2.1 min each on 16 vCPUs (Intel Xeon).", "PBEsol+U single point, 6 runs (10 atoms, 16 k-points, spin-polarised): 6 to 13 s each on 4 vCPUs (Intel Xeon), summing to 64 s.", "PBEsol+U search for the lowest filling of the orbitals (10 atoms, 16 k-points, spin-polarised, light settings): 12 s on 4 vCPUs (Intel Xeon).", "Together these used 71 vCPU-minutes."]}}